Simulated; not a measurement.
{"material": "amorphous SiO₂/largely crystalline HfO₂ with an oxide layer of 50% C and 50% Ca", "family": "dipole layers between amorphous silica and largely crystalline hafnia", "design": {"dopant": "C", "codopant": "Ca", "share": 50}, "added_cations_1e14_per_cm2": {"C": 3.63, "Ca": 3.63}, "method": "Learned potentials made this structure. NEP89 quenched the two films, and PET-MAD relaxed them, and then, with every mass set to 25 u, melted the middle of the stack at 5000 K, held it at 3200 K for 4.5 ps, cooled it to 1400 K in 9 ps and then to 100 K, and relaxed it. r²SCAN at 500 eV (PAW, Γ point, dipole correction) then relaxed it for up to 12 steps, towards 0.12 eV/Å. Atoms tagged 0 stayed where the potentials put them, and those tagged 2 moved as one body. The undoped stacks' and crystalline oxides' values were calculated beforehand in the DFT code, with the same PAW files. A threshold shift is the vacuum step of a blank, which is the same stack with a layer of HfO₂, less this stack's. In trials with C alone, no chain of bonds joined the silica to the hafnia in 12 of 16 cells. The shift of such a cell is that of two separate faces with the oxide between them, and not of a bonded gate stack. About half of the carbon was free CO₂.", "check_against_measurements": "This method missed its check: for six elements, differences between mean shifts were 0.32 V off, where 0.25 was allowed and predicting no change gives 0.44. That supports a large change's direction, and not its size. The other quantities are unchecked. No measured shift was compared for C. No measured shift was compared for Ca.", "limits": "There is no silicon channel, gate metal or fixed charge, and the layer was put at the interface by hand. The potentials have no explicit long-range electrostatics. PET-MAD's energies favour large dipoles more than r²SCAN's do, so it probably exaggerates differences between layers. The slab's free faces can set its gap. The melt's height is fixed by an assumed volume for each oxide, which the added thickness mostly repeats.", "note": "This is one small glass. Its step scatters from glass to glass by 0.6 to 1.2 V, depending on the layer, so only the mean of many is a prediction. A state's shares are as the DFT code divides it among the atoms, and another division would give other shares.", "zero_of_the_shifts": "The blank only adds HfO₂ to HfO₂, which should shift nothing, yet its vacuum step lies 0.26 ± 0.05 V from that of the stack with no layer, for an unknown cause. So the zero of these shifts is unsure by about that much, and those from the blank were mostly more negative than the measured ones.", "threshold_shift_of_all_cells_V": {"mean": -0.777, "standard_error": 0.092, "cells": 124, "mean_from_the_stack_with_no_layer": -0.517}, "r2SCAN": {"vacuum_step_hafnia_less_silica_eV": -0.53, "slab_gap_eV": 4.522, "highest_filled_state_shares": {"Si": 0.0, "O": 0.95, "Hf": 0.05, "C": 0.0, "Ca": 0.0}, "lowest_empty_state_shares": {"Si": 0.02, "O": 0.43, "Hf": 0.54, "C": 0.01, "Ca": 0.01}, "threshold_shift_V": -1.445, "largest_force_left_eV_per_angstrom": 0.585, "dopants": {"C": {"effective_coordination_number": 2.2, "oxygen_bond_angstrom": 1.189, "share_of_its_oxygens_on_Si": 0.0, "share_of_its_oxygens_on_Hf": 0.22}, "Ca": {"effective_coordination_number": 4.29, "oxygen_bond_angstrom": 2.297, "share_of_its_oxygens_on_Si": 0.33, "share_of_its_oxygens_on_Hf": 0.5}}, "Si_O_Si_bridges": 46, "oxygens_on_one_Si": 4, "O_O_bonds": 0}, "structure_from_the_learned_potentials": {"cell_angstrom": [10.5, 10.5, 30.0], "elements": "Si Si O O O Si O Si Si O O Si O O Si O O O O O O Si O O Si Si Si Si O O O Si O O O O Si O Si O O O O O Si O O O Si O O Si O Si O O Si O O O Si O Si O O O O O Si O Si O O O O Hf O Hf O Hf O O Hf O Hf Hf O O Hf O O O Hf O Hf O Hf O O O Hf O Hf O Hf Hf O Hf O O O O O O O O O O O O Hf O O O O Hf Hf O O Hf O O O Hf Hf Hf O Hf O O Hf O O O O C O O O Ca C O C C Ca O O O O O O O Ca Ca", "tags": "01101100010001111011011010111101100111011111110010010011101000001100010021211111222212222112121221111122111221211121212122121212122221222111221111111111111111111111", "positions_angstrom": [[5.265, 9.789, 6.507], [7.459, 5.826, 9.544], [1.636, 3.919, 11.647], [4.364, 3.748, 6.911], [8.335, 5.275, 10.819], [1.754, 4.261, 13.22], [2.082, 4.79, 7.562], [4.171, 7.804, 8.52], [0.012, 1.104, 7.234], [3.437, 9.725, 12.256], [4.382, 6.175, 8.239], [0.307, 8.926, 6.242], [2.952, 1.602, 7.717], [9.089, 3.141, 15.788], [9.064, 8.538, 11.702], [7.177, 2.871, 11.018], [3.986, 8.548, 14.97], [5.263, 8.869, 7.884], [0.721, 3.38, 14.12], [9.22, 10.079, 12.229], [6.665, 4.502, 9.032], [3.678, 8.262, 11.615], [1.771, 2.938, 9.449], [0.81, 10.486, 6.345], [10.362, 0.272, 13.241], [8.231, 9.89, 6.479], [0.933, 6.764, 12.221], [6.402, 6.996, 11.954], [3.353, 4.074, 13.506], [1.135, 0.661, 12.283], [0.596, 0.721, 8.732], [8.355, 3.862, 11.617], [6.845, 1.622, 18.424], [3.448, 6.298, 5.871], [4.139, 8.991, 5.581], [7.585, 8.124, 12.209], [2.676, 0.578, 11.839], [9.787, 3.249, 11.193], [2.056, 1.378, 9.05], [2.327, 7.45, 11.872], [9.246, 8.318, 10.097], [0.304, 10.113, 14.591], [6.425, 6.83, 10.293], [5.713, 2.827, 13.447], [0.378, 4.324, 10.644], [3.567, 1.758, 12.433], [1.498, 8.148, 5.451], [10.365, 4.466, 9.038], [9.623, 3.048, 14.301], [6.758, 9.815, 5.82], [2.825, 8.132, 7.662], [5.936, 3.375, 9.995], [8.307, 6.558, 8.331], [2.994, 7.885, 6.054], [3.926, 8.232, 10.028], [2.786, 0.6, 10.216], [4.401, 3.143, 12.6], [8.932, 0.849, 6.87], [10.242, 7.791, 12.54], [9.318, 9.075, 5.553], [3.603, 5.219, 7.132], [0.397, 2.699, 7.123], [4.455, 2.186, 7.518], [5.073, 0.924, 6.681], [6.54, 5.688, 12.816], [0.391, 5.92, 10.961], [5.297, 2.321, 8.917], [10.45, 8.149, 7.66], [1.056, 3.74, 8.232], [4.758, 3.718, 11.078], [9.045, 8.014, 8.49], [8.076, 9.159, 7.912], [2.075, 5.66, 24.489], [1.529, 7.262, 16.206], [9.071, 5.66, 24.486], [7.098, 10.473, 17.081], [5.698, 9.138, 17.252], [3.842, 5.885, 20.386], [4.882, 3.346, 16.325], [7.336, 0.644, 20.413], [9.064, 2.851, 24.545], [2.07, 0.41, 24.495], [0.322, 1.702, 24.123], [0.326, 0.448, 22.54], [5.47, 3.108, 19.22], [9.077, 9.539, 23.026], [9.076, 0.411, 24.497], [0.321, 3.174, 22.737], [3.823, 6.95, 24.122], [6.935, 0.567, 15.303], [5.652, 6.991, 20.463], [5.572, 8.1, 24.549], [7.385, 5.836, 20.467], [5.568, 0.41, 24.482], [9.264, 8.685, 19.1], [7.33, 0.443, 22.539], [2.074, 4.288, 23.018], [5.635, 4.456, 20.827], [8.943, 7.104, 20.432], [2.1, 4.51, 20.879], [2.067, 8.434, 19.401], [5.426, 9.794, 20.863], [9.068, 4.285, 23.02], [7.309, 5.696, 22.539], [5.327, 8.586, 19.118], [2.076, 3.266, 19.229], [8.56, 3.914, 13.273], [5.566, 4.29, 23.022], [2.075, 2.852, 24.546], [7.299, 9.486, 19.241], [2.073, 8.102, 24.547], [8.937, 9.66, 17.276], [2.024, 1.857, 20.71], [2.796, 10.082, 16.237], [7.327, 8.42, 22.737], [5.609, 1.807, 20.71], [5.568, 5.658, 24.5], [9.222, 9.819, 20.837], [3.811, 0.441, 22.534], [8.998, 1.754, 20.149], [5.573, 9.532, 23.018], [5.565, 2.85, 24.546], [0.515, 4.568, 18.845], [3.824, 8.417, 22.729], [0.365, 7.35, 18.865], [3.818, 1.701, 24.115], [0.257, 5.853, 20.36], [3.82, 3.164, 22.721], [2.055, 6.994, 20.772], [7.322, 6.95, 24.124], [0.326, 8.42, 22.727], [0.327, 5.698, 22.534], [7.315, 3.17, 22.727], [0.295, 0.793, 20.337], [0.326, 6.954, 24.117], [2.074, 9.538, 23.02], [3.827, 5.694, 22.538], [3.766, 0.655, 20.453], [0.664, 1.911, 18.502], [3.863, 4.478, 18.908], [7.318, 1.704, 24.118], [9.078, 8.1, 24.549], [3.651, 9.778, 18.992], [9.03, 4.603, 20.852], [3.813, 2.015, 18.861], [3.403, 9.306, 15.606], [2.056, 9.794, 20.935], [3.698, 7.278, 18.855], [0.507, 9.83, 18.898], [6.731, 4.493, 14.589], [0.532, 6.668, 16.162], [1.244, 5.787, 13.486], [3.726, 3.328, 16.388], [7.03, 5.708, 17.748], [7.09, 0.978, 13.265], [2.576, 3.302, 16.488], [7.094, 4.609, 18.571], [10.035, 6.082, 16.124], [6.736, 5.599, 16.57], [9.41, 1.588, 13.586], [4.993, 7.71, 12.326], [7.308, 6.788, 18.385], [0.392, 0.209, 16.7], [9.26, 3.201, 18.259]]}, "structure_after_r2SCAN": {"cell_angstrom": [10.5, 10.5, 30.0], "elements": "Si Si O O O Si O Si Si O O Si O O Si O O O O O O Si O O Si Si Si Si O O O Si O O O O Si O Si O O O O O Si O O O Si O O Si O Si O O Si O O O Si O Si O O O O O Si O Si O O O O Hf O Hf O Hf O O Hf O Hf Hf O O Hf O O O Hf O Hf O Hf O O O Hf O Hf O Hf Hf O Hf O O O O O O O O O O O O Hf O O O O Hf Hf O O Hf O O O Hf Hf Hf O Hf O O Hf O O O O C O O O Ca C O C C Ca O O O O O O O Ca Ca", "tags": "01101100010001111011011010111101100111011111110010010011101000001100010021211111222212222112121221111122111221211121212122121212122221222111221111111111111111111111", "positions_angstrom": [[5.265, 9.789, 6.507], [7.443, 5.841, 9.527], [1.601, 3.95, 11.633], [4.364, 3.748, 6.911], [8.318, 5.296, 10.798], [1.701, 4.252, 13.218], [2.082, 4.79, 7.562], [4.171, 7.804, 8.52], [0.012, 1.104, 7.234], [3.212, 9.655, 12.255], [4.382, 6.175, 8.239], [0.307, 8.926, 6.242], [2.952, 1.602, 7.717], [8.9, 3.187, 15.67], [9.16, 8.518, 11.678], [7.157, 2.873, 10.989], [3.622, 8.15, 14.829], [5.263, 8.869, 7.884], [0.63, 3.378, 14.075], [9.149, 10.088, 12.133], [6.665, 4.502, 9.032], [3.721, 8.261, 11.615], [1.785, 2.936, 9.439], [0.81, 10.486, 6.345], [10.275, 0.359, 13.099], [8.231, 9.89, 6.479], [1.042, 6.766, 12.201], [6.436, 7.03, 11.92], [3.297, 4.019, 13.492], [1.033, 0.763, 12.128], [0.596, 0.721, 8.732], [8.333, 3.873, 11.569], [6.704, 1.35, 18.168], [3.448, 6.298, 5.871], [4.139, 8.991, 5.581], [7.782, 7.916, 12.243], [2.594, 0.564, 11.796], [9.764, 3.264, 11.158], [2.056, 1.378, 9.05], [2.547, 7.205, 11.887], [9.28, 8.32, 10.073], [0.239, 10.186, 14.423], [6.438, 6.889, 10.251], [5.665, 2.774, 13.38], [0.345, 4.366, 10.647], [3.519, 1.71, 12.404], [1.498, 8.148, 5.451], [10.365, 4.466, 9.038], [9.523, 3.078, 14.224], [6.758, 9.815, 5.82], [2.825, 8.132, 7.662], [5.912, 3.385, 9.99], [8.307, 6.558, 8.331], [2.994, 7.885, 6.054], [3.914, 8.253, 10.018], [2.807, 0.578, 10.184], [4.34, 3.104, 12.566], [8.932, 0.849, 6.87], [10.486, 7.957, 12.441], [9.318, 9.075, 5.553], [3.603, 5.219, 7.132], [0.397, 2.699, 7.123], [4.455, 2.186, 7.518], [5.073, 0.924, 6.681], [6.341, 5.679, 12.71], [0.379, 5.962, 10.963], [5.297, 2.321, 8.917], [10.45, 8.149, 7.66], [1.056, 3.74, 8.232], [4.704, 3.694, 11.049], [9.045, 8.014, 8.49], [8.076, 9.159, 7.912], [1.886, 5.363, 24.216], [0.935, 7.841, 16.04], [8.882, 5.362, 24.212], [6.966, 10.183, 16.835], [5.527, 8.863, 16.949], [3.678, 5.594, 20.093], [4.787, 3.055, 16.218], [7.154, 0.351, 20.15], [8.875, 2.553, 24.272], [1.881, 0.112, 24.222], [0.133, 1.404, 23.85], [0.137, 0.15, 22.266], [5.296, 2.82, 18.95], [8.889, 9.242, 22.752], [8.887, 0.114, 24.224], [0.132, 2.877, 22.464], [3.634, 6.652, 23.848], [6.888, 0.346, 15.076], [5.521, 6.689, 20.025], [5.384, 7.802, 24.275], [7.257, 5.564, 20.219], [5.38, 0.112, 24.208], [9.039, 8.348, 18.866], [7.142, 0.145, 22.266], [1.885, 3.99, 22.745], [5.449, 4.177, 20.554], [8.798, 6.836, 20.317], [1.921, 4.217, 20.606], [1.852, 8.127, 19.152], [5.21, 9.492, 20.574], [8.879, 3.988, 22.746], [7.12, 5.399, 22.266], [5.087, 8.34, 18.803], [1.89, 2.972, 18.964], [8.52, 4.004, 13.202], [5.377, 3.992, 22.749], [1.886, 2.554, 24.273], [7.091, 9.2, 18.964], [1.884, 7.804, 24.274], [8.785, 9.339, 17.025], [1.834, 1.563, 20.444], [2.883, 10.117, 15.836], [7.138, 8.123, 22.463], [5.427, 1.515, 20.437], [5.379, 5.36, 24.227], [9.001, 9.526, 20.58], [3.622, 0.143, 22.261], [8.818, 1.459, 19.933], [5.385, 9.234, 22.745], [5.377, 2.552, 24.273], [0.347, 4.27, 18.587], [3.635, 8.119, 22.455], [0.153, 7.026, 18.626], [3.629, 1.403, 23.842], [0.089, 5.552, 20.106], [3.631, 2.867, 22.448], [1.883, 6.696, 20.514], [7.133, 6.652, 23.85], [0.137, 8.123, 22.453], [0.138, 5.4, 22.261], [7.127, 2.872, 22.454], [0.1, 0.486, 20.096], [0.137, 6.656, 23.844], [1.886, 9.24, 22.747], [3.638, 5.396, 22.264], [3.571, 0.369, 20.182], [0.467, 1.605, 18.254], [3.671, 4.194, 18.639], [7.13, 1.406, 23.844], [8.889, 7.802, 24.276], [3.406, 9.514, 18.683], [8.852, 4.287, 20.545], [3.64, 1.73, 18.603], [3.282, 9.134, 15.337], [1.875, 9.497, 20.671], [3.483, 6.998, 18.574], [0.286, 9.506, 18.684], [6.644, 4.465, 14.472], [0.029, 7.142, 15.821], [1.206, 5.787, 13.491], [3.625, 3.017, 16.245], [6.959, 5.489, 17.523], [7.021, 0.924, 13.099], [2.467, 2.972, 16.284], [6.897, 4.376, 18.298], [9.633, 6.451, 15.6], [6.481, 5.536, 16.4], [9.294, 1.648, 13.445], [5.161, 7.991, 12.26], [7.524, 6.461, 18.135], [0.308, -0.081, 16.569], [9.068, 2.938, 18.094]]}, "run_times": ["melt and quench of 2 cells with the learned potential PET-MAD, 64 runs (164 atoms): 2,156 to 4,932 s each on 4 vCPUs (AMD EPYC, Intel Xeon).", "r²SCAN relaxation, 125 runs (164 atoms): 141 to 1,114 s each on 16 vCPUs (AMD EPYC, Intel Xeon).", "HSE06 single point, 4 runs (164 atoms): 451 to 696 s each on 16 vCPUs (AMD EPYC)."]}